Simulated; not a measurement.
{"formula": "Na2NiInF7", "space_group": "Pnma", "property": "infrared spectrum", "method": {"name": "r²SCAN+U (U = 2.4 eV on Ni), from the harmonic vibrations at Γ and the Born charges, with those charges from Berry phases, and with the electronic permittivity in HSE06", "program": "dft", "known_error": "In our tests of r²SCAN on 200 measured infrared and Raman lines of 41 crystals, half of the frequencies were within 1.6% and nine in ten within 7%, soft ones worst, but no intensity was compared with a measurement; none of those tests was on a magnet."}, "notes": ["In our tests HSE06's electronic permittivity was 5% below the measured one in MnO, and 7 to 25% below PBEsol+U's in four oxides.", "By symmetry, the optical modes are 16Ag + 11B1g + 16B2g + 11B3g, seen in Raman spectra alone; 21B1u + 16B2u + 21B3u, seen in infrared spectra alone; and 17Au, seen in neither.", "Only a few kinds of bond are examined in naming a mode's motion, so it may also stretch others.", "The lines are at their harmonic, transverse frequencies. Stability away from Γ wasn't calculated. Intensities are areas, averaged over directions and for a mole of the formula as it's written. A relative one has the largest as 100, and is null where symmetry forbids the line. Brackets give the direction of the field that is absorbed. Only the main shares of the kinetic energy are given.", "The remaining notes are on the crystal's structure and ground state.", "In our tests on five chlorides and bromides, the gap in r²SCAN with a U was up to 1.5 eV too narrow. We have tested no fluoride, whose gap may be several eV too narrow.", "r²SCAN+U can choose the wrong magnetic order, or give one to a crystal that really has none."], "caution": "Some of these results are doubtful; see the notes after them.", "structure": {"cell": {"a": 10.249, "b": 7.311, "c": 7.458}, "sites": [["Na", "4a", 0, 0, 0], ["Na", "4c", 0.232, 0.25, 0.2542], ["Ni", "4b", 0, 0, 0.5], ["In", "4c", 0.2279, 0.25, 0.7271], ["F", "4c", 0.0742, 0.25, 0.4894], ["F", "4c", 0.1387, 0.25, 0.9781], ["F", "4c", 0.3472, 0.25, 0.5055], ["F", "8d", 0.1325, 0.5528, 0.3119], ["F", "8d", 0.128, 0.509, 0.7022]], "relaxed_in": "r²SCAN+U (U = 2.4 eV on Ni)", "starting_structure": "a calculated one from the Materials Project"}, "values": {"infrared_active_lines": 58, "strongest_line_cm-1": 427, "its_intensity_km_per_mol": 207, "total_intensity_km_per_mol": 2058, "highest_polar_longitudinal_frequency_cm-1": 551, "lines": [{"frequency_cm-1": 24, "symmetry": "Ag", "relative_intensity": null, "raman_active": true, "kinetic_energy": "F 64%, In 31%"}, {"frequency_cm-1": 67, "symmetry": "Au", "relative_intensity": null, "raman_active": false, "kinetic_energy": "Na 44%, F 33%, In 18%"}, {"frequency_cm-1": 72, "symmetry": "B2u (∥ b)", "relative_intensity": 0, "raman_active": false, "kinetic_energy": "Na 75%, F 22%"}, {"frequency_cm-1": 75, "symmetry": "B1u (∥ c)", "relative_intensity": 23, "raman_active": false, "kinetic_energy": "Na 77%"}, {"frequency_cm-1": 76, "symmetry": "B3u (∥ a)", "relative_intensity": 3, "raman_active": false, "kinetic_energy": "F 35%, Na 32%, In 25%"}, {"frequency_cm-1": 81, "symmetry": "B1g", "relative_intensity": null, "raman_active": true, "kinetic_energy": "F 67%, In 22%"}, {"frequency_cm-1": 87, "symmetry": "B3g", "relative_intensity": null, "raman_active": true, "kinetic_energy": "In 52%, F 39%"}, {"frequency_cm-1": 88, "symmetry": "Au", "relative_intensity": null, "raman_active": false, "kinetic_energy": "Na 49%, F 20%, In 17%"}, {"frequency_cm-1": 97, "symmetry": "B3u (∥ a)", "relative_intensity": 1, "raman_active": false, "kinetic_energy": "F 43%, In 30%, Ni 19%"}, {"frequency_cm-1": 98, "symmetry": "B2u (∥ b)", "relative_intensity": 3, "raman_active": false, "kinetic_energy": "F 71%, Ni 21%"}, {"frequency_cm-1": 98, "symmetry": "B2g", "relative_intensity": null, "raman_active": true, "kinetic_energy": "F 52%, In 37%"}, {"frequency_cm-1": 100, "symmetry": "Au", "relative_intensity": null, "raman_active": false, "kinetic_energy": "Na 46%, F 38%, Ni 16%"}, {"frequency_cm-1": 102, "symmetry": "B1u (∥ c)", "relative_intensity": 2, "raman_active": false, "kinetic_energy": "In 49%, F 31%"}, {"frequency_cm-1": 102, "symmetry": "B2u (∥ b)", "relative_intensity": 1, "raman_active": false, "kinetic_energy": "F 46%, Na 45%"}, {"frequency_cm-1": 102, "symmetry": "B3g", "relative_intensity": null, "raman_active": true, "kinetic_energy": "F 95%"}, {"frequency_cm-1": 102, "symmetry": "B3u (∥ a)", "relative_intensity": 0, "raman_active": false, "kinetic_energy": "Na 63%"}, {"frequency_cm-1": 104, "symmetry": "B2g", "relative_intensity": null, "raman_active": true, "kinetic_energy": "F 53%, In 44%"}, {"frequency_cm-1": 106, "symmetry": "Au", "relative_intensity": null, "raman_active": false, "kinetic_energy": "Ni 32%, F 30%, In 24%"}, {"frequency_cm-1": 114, "symmetry": "B1g", "relative_intensity": null, "raman_active": true, "kinetic_energy": "F 61%, In 36%"}, {"frequency_cm-1": 115, "symmetry": "Ag", "relative_intensity": null, "raman_active": true, "kinetic_energy": "In 66%, F 25%"}, {"frequency_cm-1": 122, "symmetry": "B3u (∥ a)", "relative_intensity": 7, "raman_active": false, "kinetic_energy": "Na 49%, F 38%"}, {"frequency_cm-1": 134, "symmetry": "B2g", "relative_intensity": null, "raman_active": true, "kinetic_energy": "F 57%, In 41%"}, {"frequency_cm-1": 135, "symmetry": "B1u (∥ c)", "relative_intensity": 14, "raman_active": false, "kinetic_energy": "Na 41%, F 36%"}, {"frequency_cm-1": 136, "symmetry": "B1u (∥ c)", "relative_intensity": 0, "raman_active": false, "kinetic_energy": "F 47%, Na 35%"}, {"frequency_cm-1": 136, "symmetry": "Ag", "relative_intensity": null, "raman_active": true, "kinetic_energy": "F 48%, Na 30%, In 22%"}, {"frequency_cm-1": 138, "symmetry": "B2u (∥ b)", "relative_intensity": 2, "raman_active": false, "kinetic_energy": "Ni 43%, F 41%"}, {"frequency_cm-1": 140, "symmetry": "B2u (∥ b)", "relative_intensity": 3, "raman_active": false, "kinetic_energy": "Na 61%, F 24%"}, {"frequency_cm-1": 142, "symmetry": "B3u (∥ a)", "relative_intensity": 0, "raman_active": false, "kinetic_energy": "Na 41%, F 31%, In 24%"}, {"frequency_cm-1": 143, "symmetry": "Au", "relative_intensity": null, "raman_active": false, "kinetic_energy": "Na 68%, F 28%"}, {"frequency_cm-1": 146, "symmetry": "B1u (∥ c)", "relative_intensity": 26, "raman_active": false, "kinetic_energy": "F 47%, In 18%, Ni 18%"}, {"frequency_cm-1": 147, "symmetry": "Au", "relative_intensity": null, "raman_active": false, "kinetic_energy": "Na 42%, F 28%, Ni 27%"}, {"frequency_cm-1": 148, "symmetry": "B3g", "relative_intensity": null, "raman_active": true, "kinetic_energy": "F 89%"}, {"frequency_cm-1": 162, "symmetry": "Ag", "relative_intensity": null, "raman_active": true, "kinetic_energy": "F 87%", "motion": "stretches In–F"}, {"frequency_cm-1": 164, "symmetry": "B2g", "relative_intensity": null, "raman_active": true, "kinetic_energy": "Na 52%, F 47%"}, {"frequency_cm-1": 168, "symmetry": "B1u (∥ c)", "relative_intensity": 14, "raman_active": false, "kinetic_energy": "F 47%, Ni 21%, Na 18%"}, {"frequency_cm-1": 168, "symmetry": "Au", "relative_intensity": null, "raman_active": false, "kinetic_energy": "F 76%"}, {"frequency_cm-1": 168, "symmetry": "B2u (∥ b)", "relative_intensity": 22, "raman_active": false, "kinetic_energy": "Na 46%, F 33%"}, {"frequency_cm-1": 171, "symmetry": "B3u (∥ a)", "relative_intensity": 30, "raman_active": false, "kinetic_energy": "Na 44%, F 43%"}, {"frequency_cm-1": 171, "symmetry": "B1g", "relative_intensity": null, "raman_active": true, "kinetic_energy": "F 96%"}, {"frequency_cm-1": 176, "symmetry": "B2g", "relative_intensity": null, "raman_active": true, "kinetic_energy": "F 80%, In 16%"}, {"frequency_cm-1": 176, "symmetry": "B1g", "relative_intensity": null, "raman_active": true, "kinetic_energy": "Na 60%, F 40%"}, {"frequency_cm-1": 179, "symmetry": "B2u (∥ b)", "relative_intensity": 8, "raman_active": false, "kinetic_energy": "Na 60%, Ni 25%"}, {"frequency_cm-1": 181, "symmetry": "Au", "relative_intensity": null, "raman_active": false, "kinetic_energy": "F 41%, Na 34%, Ni 24%"}, {"frequency_cm-1": 182, "symmetry": "B1u (∥ c)", "relative_intensity": 6, "raman_active": false, "kinetic_energy": "Na 58%, F 26%"}, {"frequency_cm-1": 185, "symmetry": "B3u (∥ a)", "relative_intensity": 2, "raman_active": false, "kinetic_energy": "F 64%, Na 25%"}, {"frequency_cm-1": 186, "symmetry": "B3g", "relative_intensity": null, "raman_active": true, "kinetic_energy": "Na 55%, F 45%"}, {"frequency_cm-1": 187, "symmetry": "B1u (∥ c)", "relative_intensity": 0, "raman_active": false, "kinetic_energy": "F 49%, Na 42%"}, {"frequency_cm-1": 189, "symmetry": "B2u (∥ b)", "relative_intensity": 0, "raman_active": false, "kinetic_energy": "F 48%, In 19%, Ni 17%"}, {"frequency_cm-1": 190, "symmetry": "B2g", "relative_intensity": null, "raman_active": true, "kinetic_energy": "F 72%, Na 26%"}, {"frequency_cm-1": 191, "symmetry": "Ag", "relative_intensity": null, "raman_active": true, "kinetic_energy": "F 59%, Na 22%, In 19%"}, {"frequency_cm-1": 192, "symmetry": "Au", "relative_intensity": null, "raman_active": false, "kinetic_energy": "F 60%, Ni 24%, Na 16%"}, {"frequency_cm-1": 193, "symmetry": "Ag", "relative_intensity": null, "raman_active": true, "kinetic_energy": "F 60%, Na 29%"}, {"frequency_cm-1": 194, "symmetry": "Ag", "relative_intensity": null, "raman_active": true, "kinetic_energy": "F 74%, Na 23%"}, {"frequency_cm-1": 200, "symmetry": "B3u (∥ a)", "relative_intensity": 39, "raman_active": false, "kinetic_energy": "Na 52%, F 44%"}, {"frequency_cm-1": 200, "symmetry": "B3g", "relative_intensity": null, "raman_active": true, "kinetic_energy": "F 98%"}, {"frequency_cm-1": 208, "symmetry": "B1g", "relative_intensity": null, "raman_active": true, "kinetic_energy": "F 99%"}, {"frequency_cm-1": 215, "symmetry": "Au", "relative_intensity": null, "raman_active": false, "kinetic_energy": "F 70%, Na 18%"}, {"frequency_cm-1": 219, "symmetry": "B2g", "relative_intensity": null, "raman_active": true, "kinetic_energy": "F 64%, Na 25%"}, {"frequency_cm-1": 219, "symmetry": "B1u (∥ c)", "relative_intensity": 0, "raman_active": false, "kinetic_energy": "F 57%, Na 32%"}, {"frequency_cm-1": 219, "symmetry": "B3u (∥ a)", "relative_intensity": 0, "raman_active": false, "kinetic_energy": "F 61%, Na 23%"}, {"frequency_cm-1": 220, "symmetry": "B1g", "relative_intensity": null, "raman_active": true, "kinetic_energy": "F 83%"}, {"frequency_cm-1": 222, "symmetry": "B1u (∥ c)", "relative_intensity": 0, "raman_active": false, "kinetic_energy": "F 51%, Na 28%, Ni 19%"}, {"frequency_cm-1": 223, "symmetry": "Ag", "relative_intensity": null, "raman_active": true, "kinetic_energy": "F 77%"}, {"frequency_cm-1": 224, "symmetry": "B2u (∥ b)", "relative_intensity": 78, "raman_active": false, "kinetic_energy": "F 57%, Na 36%"}, {"frequency_cm-1": 225, "symmetry": "B3u (∥ a)", "relative_intensity": 27, "raman_active": false, "kinetic_energy": "Na 41%, F 37%, Ni 19%"}, {"frequency_cm-1": 227, "symmetry": "B2g", "relative_intensity": null, "raman_active": true, "kinetic_energy": "F 52%, Na 38%"}, {"frequency_cm-1": 231, "symmetry": "B3g", "relative_intensity": null, "raman_active": true, "kinetic_energy": "F 53%, In 28%, Na 19%"}, {"frequency_cm-1": 243, "symmetry": "Au", "relative_intensity": null, "raman_active": false, "kinetic_energy": "F 40%, Na 36%, Ni 23%"}, {"frequency_cm-1": 244, "symmetry": "B1u (∥ c)", "relative_intensity": 0, "raman_active": false, "kinetic_energy": "F 67%, Na 22%"}, {"frequency_cm-1": 249, "symmetry": "B2u (∥ b)", "relative_intensity": 2, "raman_active": false, "kinetic_energy": "F 61%, Ni 34%"}, {"frequency_cm-1": 250, "symmetry": "B3u (∥ a)", "relative_intensity": 19, "raman_active": false, "kinetic_energy": "F 65%, Na 31%"}, {"frequency_cm-1": 255, "symmetry": "B1u (∥ c)", "relative_intensity": 0, "raman_active": false, "kinetic_energy": "F 54%, Na 43%"}, {"frequency_cm-1": 258, "symmetry": "B3u (∥ a)", "relative_intensity": 0, "raman_active": false, "kinetic_energy": "Ni 48%, F 34%"}, {"frequency_cm-1": 258, "symmetry": "B2u (∥ b)", "relative_intensity": 16, "raman_active": false, "kinetic_energy": "F 73%"}, {"frequency_cm-1": 262, "symmetry": "Ag", "relative_intensity": null, "raman_active": true, "kinetic_energy": "F 91%"}, {"frequency_cm-1": 262, "symmetry": "B2g", "relative_intensity": null, "raman_active": true, "kinetic_energy": "F 96%"}, {"frequency_cm-1": 262, "symmetry": "Au", "relative_intensity": null, "raman_active": false, "kinetic_energy": "F 65%, Na 16%"}, {"frequency_cm-1": 273, "symmetry": "B1g", "relative_intensity": null, "raman_active": true, "kinetic_energy": "F 76%, Na 17%"}, {"frequency_cm-1": 277, "symmetry": "B3g", "relative_intensity": null, "raman_active": true, "kinetic_energy": "F 99%"}, {"frequency_cm-1": 279, "symmetry": "B1u (∥ c)", "relative_intensity": 5, "raman_active": false, "kinetic_energy": "F 56%, Ni 29%"}, {"frequency_cm-1": 279, "symmetry": "Ag", "relative_intensity": null, "raman_active": true, "kinetic_energy": "F 57%, Na 35%"}, {"frequency_cm-1": 285, "symmetry": "B3u (∥ a)", "relative_intensity": 2, "raman_active": false, "kinetic_energy": "F 64%, Na 18%"}, {"frequency_cm-1": 292, "symmetry": "B2u (∥ b)", "relative_intensity": 2, "raman_active": false, "kinetic_energy": "F 53%, Ni 31%"}, {"frequency_cm-1": 299, "symmetry": "B3u (∥ a)", "relative_intensity": 34, "raman_active": false, "kinetic_energy": "F 63%, Na 24%"}, {"frequency_cm-1": 302, "symmetry": "B2g", "relative_intensity": null, "raman_active": true, "kinetic_energy": "F 98%"}, {"frequency_cm-1": 303, "symmetry": "Au", "relative_intensity": null, "raman_active": false, "kinetic_energy": "F 42%, Ni 40%"}, {"frequency_cm-1": 305, "symmetry": "B1u (∥ c)", "relative_intensity": 53, "raman_active": false, "kinetic_energy": "Na 42%, F 41%, Ni 15%"}, {"frequency_cm-1": 307, "symmetry": "Ag", "relative_intensity": null, "raman_active": true, "kinetic_energy": "F 84%"}, {"frequency_cm-1": 313, "symmetry": "B3u (∥ a)", "relative_intensity": 9, "raman_active": false, "kinetic_energy": "F 52%, Na 23%, Ni 20%"}, {"frequency_cm-1": 326, "symmetry": "B1g", "relative_intensity": null, "raman_active": true, "kinetic_energy": "F 89%", "motion": "stretches In–F"}, {"frequency_cm-1": 328, "symmetry": "B1u (∥ c)", "relative_intensity": 12, "raman_active": false, "kinetic_energy": "F 72%, Ni 18%"}, {"frequency_cm-1": 333, "symmetry": "B1u (∥ c)", "relative_intensity": 0, "raman_active": false, "kinetic_energy": "F 68%, Ni 18%"}, {"frequency_cm-1": 336, "symmetry": "B3g", "relative_intensity": null, "raman_active": true, "kinetic_energy": "F 86%", "motion": "stretches In–F"}, {"frequency_cm-1": 338, "symmetry": "B2g", "relative_intensity": null, "raman_active": true, "kinetic_energy": "F 62%, Na 33%"}, {"frequency_cm-1": 345, "symmetry": "Au", "relative_intensity": null, "raman_active": false, "kinetic_energy": "F 79%", "motion": "stretches In–F"}, {"frequency_cm-1": 348, "symmetry": "B3u (∥ a)", "relative_intensity": 0, "raman_active": false, "kinetic_energy": "F 73%, Ni 18%", "motion": "stretches In–F"}, {"frequency_cm-1": 349, "symmetry": "B2u (∥ b)", "relative_intensity": 57, "raman_active": false, "kinetic_energy": "F 73%", "motion": "stretches In–F"}, {"frequency_cm-1": 352, "symmetry": "Ag", "relative_intensity": null, "raman_active": true, "kinetic_energy": "F 98%", "motion": "stretches In–F"}, {"frequency_cm-1": 362, "symmetry": "B2g", "relative_intensity": null, "raman_active": true, "kinetic_energy": "F 98%", "motion": "stretches In–F"}, {"frequency_cm-1": 363, "symmetry": "B1g", "relative_intensity": null, "raman_active": true, "kinetic_energy": "F 92%", "motion": "stretches Ni–F"}, {"frequency_cm-1": 371, "symmetry": "Ag", "relative_intensity": null, "raman_active": true, "kinetic_energy": "F 96%"}, {"frequency_cm-1": 374, "symmetry": "B3g", "relative_intensity": null, "raman_active": true, "kinetic_energy": "F 100%", "motion": "stretches Ni–F"}, {"frequency_cm-1": 377, "symmetry": "B1u (∥ c)", "relative_intensity": 20, "raman_active": false, "kinetic_energy": "F 65%, Ni 33%"}, {"frequency_cm-1": 383, "symmetry": "B2g", "relative_intensity": null, "raman_active": true, "kinetic_energy": "F 99%"}, {"frequency_cm-1": 384, "symmetry": "B3u (∥ a)", "relative_intensity": 63, "raman_active": false, "kinetic_energy": "F 56%, Ni 41%", "motion": "stretches Ni–F"}, {"frequency_cm-1": 398, "symmetry": "B2u (∥ b)", "relative_intensity": 52, "raman_active": false, "kinetic_energy": "F 72%, Ni 24%", "motion": "stretches Ni–F"}, {"frequency_cm-1": 411, "symmetry": "B3u (∥ a)", "relative_intensity": 1, "raman_active": false, "kinetic_energy": "F 93%", "motion": "stretches In–F and Ni–F"}, {"frequency_cm-1": 413, "symmetry": "B1u (∥ c)", "relative_intensity": 2, "raman_active": false, "kinetic_energy": "F 91%", "motion": "stretches In–F"}, {"frequency_cm-1": 413, "symmetry": "Au", "relative_intensity": null, "raman_active": false, "kinetic_energy": "F 75%, Ni 22%", "motion": "stretches Ni–F"}, {"frequency_cm-1": 425, "symmetry": "B3u (∥ a)", "relative_intensity": 73, "raman_active": false, "kinetic_energy": "F 85%", "motion": "stretches Ni–F and In–F"}, {"frequency_cm-1": 426, "symmetry": "Ag", "relative_intensity": null, "raman_active": true, "kinetic_energy": "F 95%", "motion": "stretches In–F"}, {"frequency_cm-1": 427, "symmetry": "B1u (∥ c)", "relative_intensity": 100, "raman_active": false, "kinetic_energy": "F 77%, Ni 18%", "motion": "stretches Ni–F"}, {"frequency_cm-1": 430, "symmetry": "B3g", "relative_intensity": null, "raman_active": true, "kinetic_energy": "F 98%", "motion": "stretches Ni–F and In–F"}, {"frequency_cm-1": 438, "symmetry": "B1g", "relative_intensity": null, "raman_active": true, "kinetic_energy": "F 98%", "motion": "stretches Ni–F and In–F"}, {"frequency_cm-1": 453, "symmetry": "B2g", "relative_intensity": null, "raman_active": true, "kinetic_energy": "F 96%", "motion": "stretches In–F and Ni–F"}, {"frequency_cm-1": 455, "symmetry": "B3u (∥ a)", "relative_intensity": 13, "raman_active": false, "kinetic_energy": "F 81%, In 18%", "motion": "stretches In–F"}, {"frequency_cm-1": 459, "symmetry": "Ag", "relative_intensity": null, "raman_active": true, "kinetic_energy": "F 87%", "motion": "stretches In–F"}, {"frequency_cm-1": 460, "symmetry": "Au", "relative_intensity": null, "raman_active": false, "kinetic_energy": "F 87%", "motion": "stretches Ni–F and In–F"}, {"frequency_cm-1": 469, "symmetry": "B1u (∥ c)", "relative_intensity": 38, "raman_active": false, "kinetic_energy": "F 82%", "motion": "stretches In–F"}, {"frequency_cm-1": 472, "symmetry": "B2g", "relative_intensity": null, "raman_active": true, "kinetic_energy": "F 82%, In 18%", "motion": "stretches In–F"}, {"frequency_cm-1": 474, "symmetry": "B2u (∥ b)", "relative_intensity": 49, "raman_active": false, "kinetic_energy": "F 87%", "motion": "stretches Ni–F"}, {"frequency_cm-1": 512, "symmetry": "B2u (∥ b)", "relative_intensity": 25, "raman_active": false, "kinetic_energy": "F 86%", "motion": "stretches Ni–F"}, {"frequency_cm-1": 512, "symmetry": "Au", "relative_intensity": null, "raman_active": false, "kinetic_energy": "F 86%", "motion": "stretches Ni–F"}, {"frequency_cm-1": 520, "symmetry": "Ag", "relative_intensity": null, "raman_active": true, "kinetic_energy": "F 99%", "motion": "stretches In–F and Ni–F"}, {"frequency_cm-1": 529, "symmetry": "B1u (∥ c)", "relative_intensity": 6, "raman_active": false, "kinetic_energy": "F 87%", "motion": "stretches Ni–F and In–F"}, {"frequency_cm-1": 529, "symmetry": "B3u (∥ a)", "relative_intensity": 23, "raman_active": false, "kinetic_energy": "F 90%", "motion": "stretches Ni–F and In–F"}, {"frequency_cm-1": 534, "symmetry": "B2g", "relative_intensity": null, "raman_active": true, "kinetic_energy": "F 92%", "motion": "stretches In–F"}, {"frequency_cm-1": 534, "symmetry": "B3g", "relative_intensity": null, "raman_active": true, "kinetic_energy": "F 100%", "motion": "stretches Ni–F"}, {"frequency_cm-1": 544, "symmetry": "B1g", "relative_intensity": null, "raman_active": true, "kinetic_energy": "F 98%", "motion": "stretches Ni–F"}]}, "ground_state": {"method": "r²SCAN+U", "program": "dft", "energy_above_hull_meV_per_atom": 0, "magnetic_order": "antiferromagnetic"}, "notes_on_the_results": {"notes": ["The Born charges, as means over directions and each element's atoms, are 1.09 for Na, 2.05 for Ni, 3.08 for In and −1.05 for F. A line's dipole needn't follow from the mean Born charges, since their principal values run from 1.60 to 2.40 for Ni and from −1.70 to −0.70 for F.", "The lowest vibration at Γ, at 24 cm⁻¹, is too near zero to tell whether the crystal would distort."]}, "run_times": {"this_property": ["r²SCAN+U finite-difference Γ-point phonons with their ground state (44 atoms, 24 k-points, spin-polarised): 54 min on 16 vCPUs (Intel Xeon).", "r²SCAN+U single point with Berry-phase polarisation, 39 runs (44 atoms, 36 k-points, spin-polarised): 15 s to 2.9 min each on 16 vCPUs, summing to 58 min.", "HSE06 single point (44 atoms, 4 k-points, spin-polarised): 41 s on 16 vCPUs (Intel Xeon).", "HSE06 DFPT permittivity and Born charges with their ground state (44 atoms, 4 k-points, further k-points of its own for the field's response, spin-polarised): 15 min on 32 vCPUs (Intel Xeon).", "Together these used 38 vCPU-hours."]}}